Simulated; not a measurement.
{"reaction": "InF2 → InF + F", "what": "Loss of F from indium difluoride as a radical, in the gas", "about": "Each species is calculated as one uncharged molecule in vacuum, in its lowest form found, whatever its form in a real solid, liquid or vapour. Molecules are chosen to fill series, and some have never been made.", "series": ["Loss of F from MF2 as a radical, in the gas", "Loss of X from InX2 as a radical, in the gas", "Loss of F from InFₙ as a radical, in the gas"], "method": {"program": "The DFT code, in Gaussian basis sets, with all electrons and scalar relativity (X2C).", "structures": "Shapes, conformers and spins were searched with the learned potential OrbMol-v2. The lowest few of each spin were then relaxed in PBE0-D3(BJ), which also gave the harmonic vibrations. That used x2c-TZVPPall on C and H, and the energies' basis on other atoms.", "energies": "Single points on those structures, each with a search for lower electronic states, in x2c-TZVPPall (quadruple zeta from K on) with added diffuse functions, and with no counterpoise correction. Open shells are unrestricted, and so is a singlet where that lowers it. Each species has the spin that is lowest in ωB97M-V, which is the main method. ωB97M(2) is a double hybrid.", "CCSD(T)": "On restricted Hartree–Fock orbitals, in x2c-TZVPPall, plus MP2's change on going to x2c-QZVPPall with added diffuse functions. Hf to Hg instead have cc-pwCVTZ-PP and cc-pwCVQZ-PP, with core potentials. The valence is correlated, with any shells just under it, and the rest is frozen. It isn't extrapolated to a complete basis.", "thermal_terms": "An ideal gas at 1 bar, of rigid rotors with PBE0-D3(BJ)'s unscaled harmonic vibrations. The entropy of modes under about 100 cm⁻¹ is damped by Grimme's formula. Only one conformer counts, so entropies and free energies of floppy molecules are rough. All the methods share these terms, and the spin–orbit shift.", "charges_and_bond_orders": "Intrinsic charges and spin populations come from the DFT code's own form of intrinsic atomic orbitals, and bond orders are Wiberg–Mayer indices in similar orbitals.", "spin_orbit_coupling": "Its shift is that of self-consistent two-component PBE0, in a triple-zeta basis with spin–orbit core potentials on heavy atoms. A light degenerate radical has its first-order lowering instead, and a free F, Cl or Br atom has its hydride's shift plus that lowering (an atom's from the DFT code's built-in PBE atom)."}, "check_against_measurements": "This reaction counts as unchecked, as the check had too few cases like it. On 36 measured main-group bond enthalpies (nearly all to H, halogens or alkyls, and none of them to Ga or In), ωB97M-V is off by a mean of 10 kJ/mol (3.1%), and passes the marks that were set beforehand.", "check_of_the_search": "Of 139 random reactions that were searched again, with 2.5 times the effort and other random starts, 0 of 263 species and 2 of 32 saddles came out over 4 kJ/mol lower. The largest fall in a barrier was 41 kJ/mol (13%). The reaction enthalpies moved by a mean of 0.1 kJ/mol (0.04%). That leaves out 1 whose repeat hadn't ended.", "products_less_reactants": {"enthalpy_at_298_K_kJ_per_mol": {"ωB97M-V": 251.9, "PBE0-D3(BJ)": 249.8, "r²SCAN-D4": 271.5, "ωB97M(2)": 248.3, "CCSD(T)": 235.3}, "agreement": "The 5 values agree on its sign. They span 36 kJ/mol, or 14% of ωB97M-V's.", "its_parts_kJ_per_mol": {"ωB97M-V electronic energy": 254.7, "spin–orbit shift": -1.5, "PBE0-D3(BJ) zero-point energy": -4.3, "heating to 298 K": 3.0}, "PBE0-D3(BJ)_entropy_at_298_K_J_per_mol_K": 104, "ωB97M-V_Gibbs_energy_at_1_bar_kJ_per_mol": {"298 K": 221, "500 K": 199, "700 K": 177}, "D3(BJ)_dispersion's_part_of_PBE0's_value_kJ_per_mol": 1.1}, "the_broken_bond_in_PBE0-D3(BJ)": {"ligand": "F", "distances_Å": {"In–F": 1.957}, "bond_order": 0.69, "relaxed_force_constant_N_per_m": 303, "ligand's_intrinsic_charge_e": -0.58, "ligand's_Bader_charge_e": -0.7, "electronic_energy_to_part_the_unrelaxed_fragments_kJ_per_mol": 253, "their_relaxation_afterwards_kJ_per_mol": {"the rest": -1, "the ligand": 0}}, "ceilings_on_the_rate": {"method": "A rough ceiling, as no path was searched: the equilibrium constant, times the rate at which the two products would rejoin if every collision of hard spheres 5 Å across did so, and at most kT/h. A barrier to rejoining, a change of spin or the need to line up makes the real rate lower, perhaps by powers of ten. It's the forward rate alone, in the high-pressure limit, so a small molecule at a reactor's pressure can be far slower, and a surface far faster. The rates aren't checked against measurements, and an error of 10 kJ/mol changes one 8-fold at 300 °C. The methods share their entropies, whose error can be tenfold too, and isn't in the spread.", "200 °C": {"log10_of_the_rate_per_s": {"ωB97M-V": -12.3, "PBE0-D3(BJ)": -12.1, "r²SCAN-D4": -14.5, "ωB97M(2)": -11.9, "CCSD(T)": -10.5}, "spread_across_methods_in_powers_of_ten": 4.0, "in_ωB97M-V": {"set_by": "the products' parting", "ΔH_kJ_per_mol": 253, "log10_of_the_prefactor_of_exp(−ΔH/RT)_per_s": 15.6}}, "300 °C": {"log10_of_the_rate_per_s": {"ωB97M-V": -7.5, "PBE0-D3(BJ)": -7.3, "r²SCAN-D4": -9.3, "ωB97M(2)": -7.2, "CCSD(T)": -6.0}, "spread_across_methods_in_powers_of_ten": 3.3, "in_ωB97M-V": {"set_by": "the products' parting", "ΔH_kJ_per_mol": 253, "log10_of_the_prefactor_of_exp(−ΔH/RT)_per_s": 15.6}}, "400 °C": {"log10_of_the_rate_per_s": {"ωB97M-V": -4.1, "PBE0-D3(BJ)": -3.9, "r²SCAN-D4": -5.6, "ωB97M(2)": -3.8, "CCSD(T)": -2.8}, "spread_across_methods_in_powers_of_ten": 2.8, "in_ωB97M-V": {"set_by": "the products' parting", "ΔH_kJ_per_mol": 253, "log10_of_the_prefactor_of_exp(−ΔH/RT)_per_s": 15.6}}}, "species": [{"species": "InF2", "name": "indium difluoride", "formula": "F2In", "spin": "doublet", "⟨S²⟩_in_ωB97M-V": 0.754, "starts_relaxed": {"by the learned potential": 8, "by DFT, until clearly higher": 3}, "in_PBE0-D3(BJ)": {"bonds_to_the_centre": [{"ligand": "F", "count": 2, "distances_Å": {"In–F": 1.957}, "bond_order": 0.69, "relaxed_force_constant_N_per_m": 303, "ligand's_intrinsic_charge_e": -0.58}], "angles_degrees": {"F–In–F": [117]}, "centre's_charge_e": {"intrinsic": 1.17, "Bader": 1.41}, "centre's_intrinsic_spin_population": 0.76, "dipole_moment_D": 3.26, "highest_filled_level_eV": -7.68, "orbital_gap_eV": 3.01, "zero_point_energy_kJ_per_mol": 7.5, "entropy_at_298_K_J_per_mol_K": 291, "strongest_harmonic_infrared_bands_[cm⁻¹,km/mol]": [[125, 21], [554, 42], [571, 115]], "atoms_Å": "In 0.000 0.000 0.000; F 0.959 0.403 -1.657; F 0.882 -1.214 1.255"}}, {"species": "InF", "name": "indium monofluoride", "formula": "FIn", "spin": "singlet", "spins_tried": ["singlet", "triplet"], "starts_relaxed": {"by the learned potential": 14, "by DFT, until clearly higher": 2}, "in_PBE0-D3(BJ)": {"bonds_to_the_centre": [{"ligand": "F", "count": 1, "distances_Å": {"In–F": 1.995}, "bond_order": 0.65, "relaxed_force_constant_N_per_m": 265, "ligand's_intrinsic_charge_e": -0.65}], "centre's_charge_e": {"intrinsic": 0.65, "Bader": 0.78}, "dipole_moment_D": 3.24, "highest_filled_level_eV": -7.55, "orbital_gap_eV": 5.92, "zero_point_energy_kJ_per_mol": 3.1, "entropy_at_298_K_J_per_mol_K": 236, "strongest_harmonic_infrared_bands_[cm⁻¹,km/mol]": [[525, 124]], "atoms_Å": "In 0.000 0.000 0.000; F -0.274 -1.754 0.910"}}, {"species": "F", "name": "fluorine atom", "formula": "F", "smiles": "[F]", "spin": "doublet", "⟨S²⟩_in_ωB97M-V": 0.752}], "run_times": ["search over shapes, conformers and spins, with the learned potential OrbMol-v2, 2 runs (2 to 3 atoms): 10 to 11 s each on 4 vCPUs (AMD EPYC).", "PBE0-D3(BJ) relaxations and vibrations, in the DFT code, 3 runs (1 to 3 atoms): 4 to 81 s each on 4 vCPUs (AMD EPYC).", "single points in four functionals, with PBE0's charges and bond orders, in the DFT code, 3 runs (1 to 3 atoms): 3 to 29 s each on 4 vCPUs (AMD EPYC).", "PBE0 single points without and with spin–orbit coupling, in the DFT code, 3 runs (2 to 3 atoms): 3 to 17 s each on 4 vCPUs (AMD EPYC).", "CCSD(T) in a triple-zeta basis, and MP2 in a quadruple-zeta one, in the DFT code, 3 runs (1 to 3 atoms): 4 to 14 s each on 4 vCPUs (AMD EPYC).", "PBE0-D3(BJ) single points of the two unrelaxed fragments, in the DFT code (2 atoms): 6 s on 4 vCPUs (AMD EPYC)."]}